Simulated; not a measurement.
{"subject": "Diffusion of one H adatom on monolayer MoSe₂", "series": ["Adatoms on monolayer MoSe₂, in which the adatom changes", "H adatoms on free-standing monolayers, in which the monolayer changes"], "substrate": "The cell has Mo₁₆Se₃₂ and one adatom, in 13.22 × 13.22 Å at 60°, and is 18.8 Å high. The sheet is free-standing, with no atom held, and its unstrained r²SCAN+rVV10 lattice constant is 3.304 Å. The clean slab was relaxed in each semilocal method, also from one random shake, which found nothing lower by over 0.02 eV.", "method": {"r²SCAN+rVV10": "Plane-wave PAW in the DFT code, with a cutoff of 510 eV (the middle of a smooth one), 2 × 2 k-points centred on Γ, Gaussian smearing of 0.01 eV extrapolated to zero, and a dipole correction. Spin is collinear, with a free moment. Each site and saddle is converged to 0.03 eV/Å on DFT's own forces, and each saddle's DFT curvature along its path is negative or nearly zero, unless a doubt says otherwise. Forces had an SCF tolerance of 1e-6 eV an atom, which is looser than the default. Each energy had the default, and the program's search for lower electronic states.", "rev-vdW-DF2": "Converged in the same way at its own lattice constant (-0.0%), with a cutoff of 510 eV. Its points began at r²SCAN+rVV10's, and it had no search of its own for other sites or paths.", "PBEsol": "Converged in the same way at its own lattice constant (-1.1%), with a cutoff of 510 eV. Its points began at r²SCAN+rVV10's, and it had no search of its own for other sites or paths.", "HSE06+D3(BJ)": "Single points on r²SCAN+rVV10's structures, at 510 eV, with the search for lower electronic states. D3 has its published weights, under which its coefficients can jump along a path, so the barriers are HSE06's without it. Only each route's highest saddle was repeated.", "search": "The learned potential PET-MAD-S v1.6.0, corrected to this case's 35 r²SCAN+rVV10 points, proposed the structures. From 7 unlike places it found 3 sites and traced 3 paths between sites. Exchange with the surface's atoms isn't covered. Every energy here is DFT's, but which sites a saddle joins, and the stability of each point in other directions, rest on that corrected potential.", "left_out": "The energies have no zero-point or thermal part, and no spin–orbit coupling. The cell is neutral, and the surface has no defects but those named."}, "known_errors": ["Against 87 measured barriers on flat faces, mostly of metals, r²SCAN+rVV10's median error is 26% (0.08 eV), more often too high than too low, which misses our mark of 20%. Between cases that share an adatom or a substrate and differ by over 0.1 eV, it has the right order in 169 of 186 pairs, with a mean error of 47% of the mean difference. The measurements have errors too, and those of different laboratories sometimes differ severalfold. Only 9 of them aren't on metals (Ge(001), Si(001), TiO2(110), graphene), and there the median error is 31% (0.09 eV), or 26% in PBEsol.", "Against 26 measured adsorption energies of metal atoms, nearly all on metals, r²SCAN+rVV10's median error is 26% (0.53 eV; always guessing the measured median gives 15%), and it binds too strongly in 21. That misses our mark of 10%.", "A harder search from other starts, begun on another potential, was made for 10 random cases of this sort. It changed 1 of 8 barriers by over 0.03 eV (+0.03 eV), and 1 more had a value in only one of the searches. Rearranged structures are only met by chance, and it met one over 0.1 eV below the usual search's lowest in none of those cases. In one its lowest site was 0.4 eV (15%) higher.", "In 5 random cases on sheets, a wider cell changed barriers by a mean of 0.01 eV (2% of their mean size) and at most 0.02 eV, and adsorption energies by a mean of 0.03 eV (1% of their mean size) and at most 0.08 eV. In 1 case the larger cell gave no barrier."], "meanings": "An adsorption energy is from the clean slab and the free atom, and is negative where the atom binds. A barrier for hopping is the highest saddle on the lowest route that was found from the adatom's lowest site to a copy of it, less that site's energy. A structure counts as rearranged, and not as a site, if an atom of the slab has left its place, or if the adatom lies over 2 Å below where it would touch the slab from above (by covalent radii).", "doubts": ["Some of these results are doubtful; see the notes after them."], "energies_eV": {"barrier for hopping, in the easiest direction": {"r²SCAN+rVV10": 1.099, "rev-vdW-DF2": 1.072, "PBEsol": 1.03, "HSE06": 1.094}, "adsorption energy": {"r²SCAN+rVV10": -1.056, "rev-vdW-DF2": -1.128, "PBEsol": -1.119, "HSE06+D3(BJ)": -1.098}}, "agreement_between_methods": ["The barrier for hopping spans 0.069 eV among these 4 methods, or 6% of their mean size.", "The adsorption energy spans 0.072 eV among these 4 methods, or 7% of their mean size.", "They agree on the sign of each energy that more than one of them gives."], "rates_per_second": {"about": "At 25, 100, 250 and 400 °C, for crossing one copy of that saddle from the site that its barrier counts from, by transition-state theory with no tunnelling or recrossing. Every method takes r²SCAN+rVV10's prefactors, which treat the adatom alone, on a held slab, as a quantum harmonic oscillator. The prefactors haven't been checked against measurements, and an error of 0.1 eV in a barrier changes a rate 49-fold at 25 °C and 5.6-fold at 400 °C.", "hopping, in the easiest direction": {"prefactor": "5.6e13, 4.5e13, 3.6e13, 3.3e13 (from vibrations of 24.0, 29.0 and 35.1 THz at the site, and 21.8 and 38.8 THz across the saddle)", "r²SCAN+rVV10": "1.5e-5, 6.4e-2, 9.4e2, 2.0e5", "rev-vdW-DF2": "4.3e-5, 1.5e-1, 1.7e3, 3.1e5", "PBEsol": "2.2e-4, 5.5e-1, 4.3e3, 6.4e5", "HSE06": "1.8e-5, 7.5e-2, 1.0e3, 2.1e5", "fastest_over_slowest": "15, 8.5, 4.6, 3.3"}}, "routes_in_r²SCAN+rVV10": {"barrier for hopping, in the easiest direction": "Routes of this height span the whole plane. On the corrected potential one of them has 4 moves, of 2.9, 1.3, 1.3 and 2.9 Å, and advances by (-1.7, 2.9) Å."}, "sites_and_saddles_in_r²SCAN+rVV10": {"lowest site": {"place": "a hexagon's centre", "nearest_neighbours_A": "2 Mo at 1.86, 1 Mo at 2.20", "height_over_the_clean_slab's_outermost_atom_A": -1.66, "most_displaced_atom_of_the_slab": "Mo, by 0.17 Å", "adatom's_Bader_charge_e": -0.31, "adatom's_Hirshfeld_moment_muB": 0.01, "cell's_moment_muB": 1.0, "highest_filled_and_lowest_empty_level_at_the_sampled_k_points_from_the_vacuum_eV": {"r²SCAN+rVV10": [-4.48, -3.99], "HSE06+D3(BJ)": [-4.86, -3.74]}, "atoms_around_the_adatom_A": "H 0.00 0.00 0.00; Mo -1.63 0.90 0.00; Mo 1.63 0.90 0.00; Mo 0.00 -2.20 0.00; Se 0.00 1.88 -1.69; Se 0.00 1.88 1.69; Se -1.64 -1.08 -1.65; Se -1.64 -1.08 1.65; Se 1.64 -1.08 -1.65; Se 1.64 -1.08 1.65; Mo 0.00 3.75 0.00; Mo -3.30 -2.03 0.00; Mo 3.30 -2.03 0.00; Se -3.30 1.79 -1.67; Se -3.30 1.79 1.67; Se 3.30 1.79 -1.67; Se 3.30 1.79 1.67"}, "saddle of the hop": {"energy_over_the_lowest_site_eV": 1.099, "place": "0.8 Å from a hexagon's centre", "nearest_neighbours_A": "1 Se at 1.76, 1 Se at 1.78, 1 Mo at 1.87", "height_over_the_clean_slab's_outermost_atom_A": -0.32, "most_displaced_atom_of_the_slab": "Mo, by 0.17 Å", "adatom's_Bader_charge_e": -0.05, "adatom's_Hirshfeld_moment_muB": 0.02, "cell's_moment_muB": 1.0, "highest_filled_and_lowest_empty_level_at_the_sampled_k_points_from_the_vacuum_eV": {"r²SCAN+rVV10": [-4.38, -3.93], "HSE06+D3(BJ)": [-4.69, -3.7]}, "adatom's_rough_share_of_the_motion_along_the_path": 0.93, "atoms_around_the_adatom_A": "H 0.00 0.00 0.00; Se -1.72 -0.18 0.36; Se 1.73 -0.18 0.36; Mo 0.01 -1.33 -1.32; Se 0.01 2.71 0.33; Mo -1.67 1.79 -1.32; Mo 1.68 1.79 -1.32; Se 0.01 -3.15 0.38; Se -1.60 -0.19 -2.95; Se 1.62 -0.19 -2.95; Mo -3.29 -1.17 -1.34; Mo 3.31 -1.17 -1.34; Se 0.01 2.67 -2.98"}}, "clean_surface": {"band_edges_on_a_Γ_centred_3x3_mesh_from_the_vacuum_eV": {"r²SCAN+rVV10": [-5.58, -4.01], "HSE06+D3(BJ)": [-5.72, -3.81]}, "the_same_at_the_k_points_of_the_adatom's_runs,_which_can_miss_the_edges": {"r²SCAN+rVV10": [-5.69, -3.86], "HSE06+D3(BJ)": [-5.86, -3.64]}}, "free_atom": {"moment_muB": {"r²SCAN+rVV10": 1.0, "rev-vdW-DF2": 1.0, "PBEsol": 1.0, "HSE06+D3(BJ)": 1.0}}, "notes_on_the_results": {"doubts": ["In r²SCAN+rVV10 a saddle lies above the free atom, so the atom may leave the surface before it makes that hop."]}, "run_times": ["r²SCAN+rVV10 scan of a sheet's lattice constant in the DFT code (3 atoms): 17 s on 8 vCPUs (AMD EPYC).", "r²SCAN+rVV10 relaxation of a clean slab (48 atoms): 177 s on 16 vCPUs (AMD EPYC).", "search for sites and paths on the learned potential PET-MAD-S v1.6.0 (49 atoms): 54 s on 8 vCPUs (Intel Xeon).", "r²SCAN+rVV10 single points that steer the search in the DFT code, 6 runs (49 atoms): 11 to 18 s each on one H100.", "search for sites and paths on the learned potential PET-MAD-S v1.6.0, corrected to the DFT points so far, 4 runs (49 atoms): 118 to 390 s each on 8 vCPUs (AMD EPYC, Intel Xeon).", "r²SCAN+rVV10 points that settle a minimum, and its search for lower states, in the DFT code, 2 runs (49 atoms): 66 to 122 s each on one H100.", "r²SCAN+rVV10 points that settle a saddle, and its search for lower states, in the DFT code (49 atoms): 64 s on one H100.", "r²SCAN+rVV10 single point of a clean slab, with the search for lower states, in the DFT code (48 atoms): 438 s on 16 vCPUs (AMD EPYC 9755).", "r²SCAN+rVV10 states of a free atom in the DFT code (1 atoms): 43 s on 8 vCPUs (AMD EPYC).", "r²SCAN+rVV10 single point of a clean slab, for its band edges, in the DFT code (48 atoms): 9 s on one H200.", "r²SCAN+rVV10 single points for the adatom's vibrations in the DFT code, 2 runs (49 atoms): 22 to 44 s each on one H100.", "rev-vdW-DF2 scan of a sheet's lattice constant in the DFT code (3 atoms): 22 s on 8 vCPUs (AMD EPYC).", "rev-vdW-DF2 relaxation of a clean slab, 2 runs (48 atoms): 13 to 74 s each on 16 vCPUs (AMD EPYC).", "rev-vdW-DF2 single point of a clean slab, with the search for lower states, in the DFT code (48 atoms): 53 s on 16 vCPUs (AMD EPYC).", "rev-vdW-DF2 states of a free atom in the DFT code (1 atoms): 23 s on 8 vCPUs (AMD EPYC).", "rev-vdW-DF2 points that settle a saddle, and its search for lower states, in the DFT code (49 atoms): 43 s on one H100.", "rev-vdW-DF2 points that settle a minimum, and its search for lower states, in the DFT code (49 atoms): 36 s on one H100.", "PBEsol scan of a sheet's lattice constant in the DFT code (3 atoms): 14 s on 8 vCPUs (AMD EPYC).", "PBEsol relaxation of a clean slab, 2 runs (48 atoms): 9 to 67 s each on 16 vCPUs (AMD EPYC).", "PBEsol single point of a clean slab, with the search for lower states, in the DFT code (48 atoms): 95 s on 16 vCPUs (Intel Xeon).", "PBEsol states of a free atom in the DFT code (1 atoms): 8 s on 8 vCPUs (AMD EPYC).", "PBEsol points that settle a saddle, and its search for lower states, in the DFT code (49 atoms): 45 s on one H100.", "PBEsol points that settle a minimum, and its search for lower states, in the DFT code (49 atoms): 62 s on one H100.", "HSE06+D3(BJ) single point of a clean slab, with the search for lower states, in the DFT code (48 atoms): 1,353 s on 32 vCPUs (Intel Xeon).", "HSE06+D3(BJ) states of a free atom in the DFT code (1 atoms): 17 s on 8 vCPUs (AMD EPYC).", "HSE06+D3(BJ) single point of a clean slab, for its band edges, in the DFT code (48 atoms): 15 s on one H200.", "HSE06+D3(BJ) single points, with the search for lower states, in the DFT code (49 atoms): 116 s on one H100."]}